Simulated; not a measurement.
{"formula": "NH4TiOF3", "space_group": "Pma2", "property": "piezoelectric response", "method": {"name": "r²SCAN+rVV10, from the Berry phases and stresses of strained cells, the Born charges and the vibrations at Γ, at 0 K, with the response to a field in r²SCAN", "program": "dft", "known_error": "In our tests of r²SCAN on three crystals like wurtzite, d₃₃ was 2 to 20% from the measured one, and a soft crystal's coefficients, or those whose electrons' and atoms' parts largely cancel, can be much further off."}, "notes": ["The remaining notes are on the crystal's structure and ground state.", "In a wide-gap oxide of Ti, V, Nb, Ta, Mo or W, the gap in r²SCAN+rVV10 is typically 0 to 15% below the measured edge of absorption, by our tests."], "structure": {"cell": {"a": 7.245, "b": 6.237, "c": 3.904}, "sites": [["N", "2c", 0.25, 0.4238, 0], ["H", "2c", 0.25, 0.291, 0.1622], ["H", "2c", 0.25, 0.5604, 0.1455], ["H", "4d", 0.1369, 0.4195, 0.8425], ["Ti", "2a", 0, 0, 0.4992], ["O", "2c", 0.25, 0.07, 0.4602], ["F", "2a", 0, 0, 0.9923], ["F", "4d", 0.0534, 0.705, 0.52]], "relaxed_in": "r²SCAN+rVV10", "starting_structure": "a calculated one from the Open Quantum Materials Database"}, "values": {"largest_longitudinal_e_C_per_m2": null, "largest_longitudinal_d_pC_per_N": null, "largest_shear_d_pC_per_N": null, "size_of_hydrostatic_d_pC_per_N": null, "largest_longitudinal_g_mV_m_per_N": null, "largest_thickness_coupling_k2_percent": null, "largest_shear_thickness_coupling_k2_percent": null, "largest_clamped_film_e31f_C_per_m2": null, "largest_harvesting_figure_GPa": null, "e_C_per_m2": null, "d_pC_per_N": null}, "ground_state": {"method": "r²SCAN+rVV10", "program": "dft", "energy_above_hull_meV_per_atom": 44, "magnetic_order": "none"}, "notes_on_the_results": {"notes": ["No reliable coefficients were found. A vibration at Γ is imaginary, at 214i cm⁻¹, so in r²SCAN+rVV10 the crystal would distort, unless zero-point motion or heat holds it. The response to a strain is given only at a minimum. That vibration's kinetic energy is 58% Ti, 24% F and 15% O. Moving the atoms along the vibration at 214i cm⁻¹ would lower the space group to Pc."]}, "run_times": {"this_property": ["r²SCAN+rVV10 finite-difference Γ-point phonons with their ground state (20 atoms, 54 k-points): 85 s on 16 vCPUs (AMD EPYC).", "r²SCAN DFPT permittivity and Born charges with their ground state (20 atoms, 54 k-points, further k-points of its own for the field's response): 26 s on 16 vCPUs (AMD EPYC).", "Together these used 30 vCPU-minutes."]}}